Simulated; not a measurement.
{"formula": "HgC12N6H8Br2", "space_group": "P-1", "property": "infrared spectrum", "method": {"name": "r²SCAN+rVV10, from the harmonic vibrations at Γ and the Born charges, with the response to a field in r²SCAN", "program": "dft", "known_error": "In our tests of r²SCAN on 200 measured infrared and Raman lines of 41 crystals, half of the frequencies were within 1.6% and nine in ten within 7%, soft ones worst, but no intensity was compared with a measurement."}, "notes": ["By symmetry, the optical modes are 42Ag, seen in Raman spectra alone; and 42Au, seen in infrared spectra alone.", "Only a few kinds of bond are examined in naming a mode's motion, so it may also stretch others.", "The lines are at their harmonic, transverse frequencies. Stability away from Γ wasn't calculated. Intensities are areas, averaged over directions and for a mole of the formula as it's written. A relative one has the largest as 100, and is null where symmetry forbids the line. Only the main shares of the kinetic energy are given.", "Harmonic stretches of bonds to H lie several per cent above the real ones.", "The values leave out spin–orbit coupling.", "The remaining notes are on the crystal's structure and ground state.", "The gap in r²SCAN+rVV10 is typically 20 to 30% too narrow, by our tests."], "structure": {"cell": {"a": 7.424, "b": 7.664, "c": 7.414, "alpha": 114.87, "beta": 92.88, "gamma": 109.2}, "sites": [["Hg", "1a", 0, 0, 0], ["C", "2i", 0.1505, 0.5072, 0.4194], ["C", "2i", 0.3263, 0.5156, 0.3344], ["C", "2i", 0.3436, 0.486, 0.8101], ["C", "2i", 0.3441, 0.2986, 0.6652], ["C", "2i", 0.4886, 0.703, 0.4099], ["C", "2i", 0.4871, 0.3349, 0.1221], ["N", "2i", 0.0037, 0.3211, 0.3566], ["N", "2i", 0.1489, 0.6869, 0.5625], ["N", "2i", 0.3252, 0.3353, 0.1908], ["H", "2i", 0.216, 0.4944, 0.8724], ["H", "2i", 0.2153, 0.1555, 0.6087], ["H", "2i", 0.4844, 0.8446, 0.5277], ["H", "2i", 0.482, 0.1858, 0.0073], ["Br", "2i", 0.1383, 0.8291, 0.1652]], "relaxed_in": "r²SCAN+rVV10", "starting_structure": "a measured one from the Crystallography Open Database"}, "values": {"infrared_active_lines": 42, "strongest_line_cm-1": 1407, "its_intensity_km_per_mol": 689, "total_intensity_km_per_mol": 2497, "highest_polar_longitudinal_frequency_cm-1": 3210, "lines": [{"frequency_cm-1": 39, "symmetry": "Ag", "relative_intensity": null, "raman_active": true, "kinetic_energy": "Br 75%, C 16%"}, {"frequency_cm-1": 51, "symmetry": "Au", "relative_intensity": 4, "raman_active": false, "kinetic_energy": "Hg 58%, Br 22%"}, {"frequency_cm-1": 60, "symmetry": "Au", "relative_intensity": 3, "raman_active": false, "kinetic_energy": "C 35%, Hg 33%, Br 23%"}, {"frequency_cm-1": 62, "symmetry": "Au", "relative_intensity": 3, "raman_active": false, "kinetic_energy": "Hg 53%, Br 26%, C 16%"}, {"frequency_cm-1": 66, "symmetry": "Ag", "relative_intensity": null, "raman_active": true, "kinetic_energy": "Br 94%"}, {"frequency_cm-1": 79, "symmetry": "Au", "relative_intensity": 2, "raman_active": false, "kinetic_energy": "Br 51%, C 27%, N 18%"}, {"frequency_cm-1": 90, "symmetry": "Ag", "relative_intensity": null, "raman_active": true, "kinetic_energy": "C 57%, Br 25%", "motion": "turns C₁₂H₈N₆ groups"}, {"frequency_cm-1": 99, "symmetry": "Au", "relative_intensity": 2, "raman_active": false, "kinetic_energy": "C 36%, N 33%, Br 19%"}, {"frequency_cm-1": 104, "symmetry": "Ag", "relative_intensity": null, "raman_active": true, "kinetic_energy": "C 63%, N 23%", "motion": "turns C₁₂H₈N₆ groups"}, {"frequency_cm-1": 109, "symmetry": "Au", "relative_intensity": 2, "raman_active": false, "kinetic_energy": "N 55%, C 30%", "motion": "bends C₁₂H₈N₆ groups"}, {"frequency_cm-1": 117, "symmetry": "Ag", "relative_intensity": null, "raman_active": true, "kinetic_energy": "N 79%", "motion": "bends C₁₂H₈N₆ groups"}, {"frequency_cm-1": 124, "symmetry": "Au", "relative_intensity": 4, "raman_active": false, "kinetic_energy": "C 59%, N 24%", "motion": "bends C₁₂H₈N₆ groups"}, {"frequency_cm-1": 132, "symmetry": "Au", "relative_intensity": 3, "raman_active": false, "kinetic_energy": "C 64%", "motion": "bends C₁₂H₈N₆ groups"}, {"frequency_cm-1": 139, "symmetry": "Ag", "relative_intensity": null, "raman_active": true, "kinetic_energy": "C 59%, N 28%", "motion": "turns C₁₂H₈N₆ groups"}, {"frequency_cm-1": 160, "symmetry": "Ag", "relative_intensity": null, "raman_active": true, "kinetic_energy": "C 68%, Br 16%", "motion": "bends C₁₂H₈N₆ groups"}, {"frequency_cm-1": 167, "symmetry": "Ag", "relative_intensity": null, "raman_active": true, "kinetic_energy": "Br 63%, C 20%"}, {"frequency_cm-1": 175, "symmetry": "Au", "relative_intensity": 0, "raman_active": false, "kinetic_energy": "C 57%, N 32%", "motion": "bends C₁₂H₈N₆ groups"}, {"frequency_cm-1": 216, "symmetry": "Ag", "relative_intensity": null, "raman_active": true, "kinetic_energy": "C 54%, N 34%", "motion": "bends C₁₂H₈N₆ groups"}, {"frequency_cm-1": 217, "symmetry": "Au", "relative_intensity": 11, "raman_active": false, "kinetic_energy": "Br 60%, Hg 38%", "motion": "stretches Hg–Br"}, {"frequency_cm-1": 252, "symmetry": "Ag", "relative_intensity": null, "raman_active": true, "kinetic_energy": "C 76%, N 18%", "motion": "bends C₁₂H₈N₆ groups"}, {"frequency_cm-1": 318, "symmetry": "Au", "relative_intensity": 0, "raman_active": false, "kinetic_energy": "N 98%", "motion": "bends C₁₂H₈N₆ groups"}, {"frequency_cm-1": 339, "symmetry": "Ag", "relative_intensity": null, "raman_active": true, "kinetic_energy": "C 59%, N 30%", "motion": "bends C₁₂H₈N₆ groups"}, {"frequency_cm-1": 388, "symmetry": "Au", "relative_intensity": 2, "raman_active": false, "kinetic_energy": "C 70%, H 20%", "motion": "bends C₁₂H₈N₆ groups"}, {"frequency_cm-1": 409, "symmetry": "Au", "relative_intensity": 2, "raman_active": false, "kinetic_energy": "C 45%, N 44%", "motion": "bends C₁₂H₈N₆ groups"}, {"frequency_cm-1": 412, "symmetry": "Ag", "relative_intensity": null, "raman_active": true, "kinetic_energy": "C 50%, N 30%, H 20%", "motion": "bends C₁₂H₈N₆ groups"}, {"frequency_cm-1": 419, "symmetry": "Au", "relative_intensity": 9, "raman_active": false, "kinetic_energy": "C 53%, N 33%", "motion": "bends C₁₂H₈N₆ groups"}, {"frequency_cm-1": 438, "symmetry": "Au", "relative_intensity": 2, "raman_active": false, "kinetic_energy": "N 50%, C 48%", "motion": "bends C₁₂H₈N₆ groups"}, {"frequency_cm-1": 504, "symmetry": "Ag", "relative_intensity": null, "raman_active": true, "kinetic_energy": "N 59%, C 36%", "motion": "bends C₁₂H₈N₆ groups"}, {"frequency_cm-1": 542, "symmetry": "Ag", "relative_intensity": null, "raman_active": true, "kinetic_energy": "C 61%, H 20%, N 19%", "motion": "bends C₁₂H₈N₆ groups"}, {"frequency_cm-1": 590, "symmetry": "Au", "relative_intensity": 30, "raman_active": false, "kinetic_energy": "C 76%, H 17%", "motion": "bends C₁₂H₈N₆ groups"}, {"frequency_cm-1": 635, "symmetry": "Ag", "relative_intensity": null, "raman_active": true, "kinetic_energy": "C 66%, N 28%", "motion": "bends C₁₂H₈N₆ groups"}, {"frequency_cm-1": 636, "symmetry": "Au", "relative_intensity": 4, "raman_active": false, "kinetic_energy": "C 69%, N 24%", "motion": "bends C₁₂H₈N₆ groups"}, {"frequency_cm-1": 679, "symmetry": "Ag", "relative_intensity": null, "raman_active": true, "kinetic_energy": "N 58%, C 39%", "motion": "bends C₁₂H₈N₆ groups"}, {"frequency_cm-1": 692, "symmetry": "Ag", "relative_intensity": null, "raman_active": true, "kinetic_energy": "C 49%, N 48%", "motion": "bends C₁₂H₈N₆ groups"}, {"frequency_cm-1": 743, "symmetry": "Au", "relative_intensity": 5, "raman_active": false, "kinetic_energy": "C 72%, N 20%", "motion": "bends C₁₂H₈N₆ groups"}, {"frequency_cm-1": 762, "symmetry": "Au", "relative_intensity": 6, "raman_active": false, "kinetic_energy": "C 51%, H 31%, N 18%", "motion": "bends C₁₂H₈N₆ groups"}, {"frequency_cm-1": 763, "symmetry": "Ag", "relative_intensity": null, "raman_active": true, "kinetic_energy": "C 54%, H 27%, N 19%", "motion": "bends C₁₂H₈N₆ groups"}, {"frequency_cm-1": 802, "symmetry": "Ag", "relative_intensity": null, "raman_active": true, "kinetic_energy": "H 54%, C 28%, N 18%", "motion": "bends C₁₂H₈N₆ groups"}, {"frequency_cm-1": 819, "symmetry": "Au", "relative_intensity": 15, "raman_active": false, "kinetic_energy": "H 57%, C 41%", "motion": "bends C₁₂H₈N₆ groups"}, {"frequency_cm-1": 841, "symmetry": "Ag", "relative_intensity": null, "raman_active": true, "kinetic_energy": "N 75%, C 23%"}, {"frequency_cm-1": 868, "symmetry": "Ag", "relative_intensity": null, "raman_active": true, "kinetic_energy": "C 58%, N 30%", "motion": "bends C₁₂H₈N₆ groups"}, {"frequency_cm-1": 933, "symmetry": "Au", "relative_intensity": 1, "raman_active": false, "kinetic_energy": "H 77%, C 23%", "motion": "bends C₁₂H₈N₆ groups"}, {"frequency_cm-1": 940, "symmetry": "Ag", "relative_intensity": null, "raman_active": true, "kinetic_energy": "H 77%, C 23%", "motion": "bends C₁₂H₈N₆ groups"}, {"frequency_cm-1": 1001, "symmetry": "Au", "relative_intensity": 0, "raman_active": false, "kinetic_energy": "H 67%, C 31%", "motion": "bends C₁₂H₈N₆ groups"}, {"frequency_cm-1": 1005, "symmetry": "Ag", "relative_intensity": null, "raman_active": true, "kinetic_energy": "H 63%, C 32%", "motion": "bends C₁₂H₈N₆ groups"}, {"frequency_cm-1": 1016, "symmetry": "Au", "relative_intensity": 14, "raman_active": false, "kinetic_energy": "C 53%, N 38%"}, {"frequency_cm-1": 1019, "symmetry": "Ag", "relative_intensity": null, "raman_active": true, "kinetic_energy": "C 54%, N 33%"}, {"frequency_cm-1": 1038, "symmetry": "Au", "relative_intensity": 9, "raman_active": false, "kinetic_energy": "N 48%, C 33%, H 19%"}, {"frequency_cm-1": 1045, "symmetry": "Ag", "relative_intensity": null, "raman_active": true, "kinetic_energy": "H 70%, C 29%", "motion": "bends C₁₂H₈N₆ groups"}, {"frequency_cm-1": 1046, "symmetry": "Au", "relative_intensity": 3, "raman_active": false, "kinetic_energy": "H 56%, C 29%", "motion": "bends C₁₂H₈N₆ groups"}, {"frequency_cm-1": 1056, "symmetry": "Ag", "relative_intensity": null, "raman_active": true, "kinetic_energy": "C 70%, H 19%"}, {"frequency_cm-1": 1062, "symmetry": "Au", "relative_intensity": 2, "raman_active": false, "kinetic_energy": "C 61%, H 31%"}, {"frequency_cm-1": 1074, "symmetry": "Au", "relative_intensity": 13, "raman_active": false, "kinetic_energy": "N 72%, C 15%", "motion": "bends C₁₂H₈N₆ groups"}, {"frequency_cm-1": 1082, "symmetry": "Ag", "relative_intensity": null, "raman_active": true, "kinetic_energy": "C 47%, H 38%"}, {"frequency_cm-1": 1113, "symmetry": "Ag", "relative_intensity": null, "raman_active": true, "kinetic_energy": "H 62%, C 31%", "motion": "bends C₁₂H₈N₆ groups"}, {"frequency_cm-1": 1114, "symmetry": "Au", "relative_intensity": 11, "raman_active": false, "kinetic_energy": "H 55%, C 27%, N 18%", "motion": "bends C₁₂H₈N₆ groups"}, {"frequency_cm-1": 1147, "symmetry": "Au", "relative_intensity": 16, "raman_active": false, "kinetic_energy": "C 56%, N 27%, H 18%"}, {"frequency_cm-1": 1158, "symmetry": "Ag", "relative_intensity": null, "raman_active": true, "kinetic_energy": "H 92%", "motion": "bends C₁₂H₈N₆ groups"}, {"frequency_cm-1": 1166, "symmetry": "Au", "relative_intensity": 6, "raman_active": false, "kinetic_energy": "H 91%", "motion": "bends C₁₂H₈N₆ groups"}, {"frequency_cm-1": 1270, "symmetry": "Au", "relative_intensity": 1, "raman_active": false, "kinetic_energy": "C 39%, H 33%, N 28%"}, {"frequency_cm-1": 1292, "symmetry": "Ag", "relative_intensity": null, "raman_active": true, "kinetic_energy": "H 56%, C 32%", "motion": "bends C₁₂H₈N₆ groups"}, {"frequency_cm-1": 1320, "symmetry": "Au", "relative_intensity": 18, "raman_active": false, "kinetic_energy": "C 46%, N 32%, H 22%"}, {"frequency_cm-1": 1325, "symmetry": "Ag", "relative_intensity": null, "raman_active": true, "kinetic_energy": "C 81%"}, {"frequency_cm-1": 1352, "symmetry": "Ag", "relative_intensity": null, "raman_active": true, "kinetic_energy": "C 53%, N 35%"}, {"frequency_cm-1": 1362, "symmetry": "Au", "relative_intensity": 12, "raman_active": false, "kinetic_energy": "C 54%, N 26%, H 20%"}, {"frequency_cm-1": 1407, "symmetry": "Au", "relative_intensity": 100, "raman_active": false, "kinetic_energy": "C 62%, H 22%, N 17%"}, {"frequency_cm-1": 1435, "symmetry": "Ag", "relative_intensity": null, "raman_active": true, "kinetic_energy": "C 52%, H 36%"}, {"frequency_cm-1": 1459, "symmetry": "Ag", "relative_intensity": null, "raman_active": true, "kinetic_energy": "N 71%, C 28%", "motion": "stretches N–N"}, {"frequency_cm-1": 1460, "symmetry": "Au", "relative_intensity": 13, "raman_active": false, "kinetic_energy": "C 62%, H 32%"}, {"frequency_cm-1": 1479, "symmetry": "Ag", "relative_intensity": null, "raman_active": true, "kinetic_energy": "C 57%, N 23%, H 20%"}, {"frequency_cm-1": 1500, "symmetry": "Au", "relative_intensity": 1, "raman_active": false, "kinetic_energy": "C 65%, H 28%"}, {"frequency_cm-1": 1504, "symmetry": "Ag", "relative_intensity": null, "raman_active": true, "kinetic_energy": "C 63%, H 23%", "motion": "stretches C–N"}, {"frequency_cm-1": 1599, "symmetry": "Au", "relative_intensity": 6, "raman_active": false, "kinetic_energy": "C 80%", "motion": "stretches C–C"}, {"frequency_cm-1": 1602, "symmetry": "Ag", "relative_intensity": null, "raman_active": true, "kinetic_energy": "C 80%", "motion": "stretches C–C"}, {"frequency_cm-1": 1607, "symmetry": "Au", "relative_intensity": 13, "raman_active": false, "kinetic_energy": "C 84%", "motion": "stretches C–C"}, {"frequency_cm-1": 1608, "symmetry": "Ag", "relative_intensity": null, "raman_active": true, "kinetic_energy": "C 84%", "motion": "stretches C–C"}, {"frequency_cm-1": 3137, "symmetry": "Ag", "relative_intensity": null, "raman_active": true, "kinetic_energy": "H 92%", "motion": "stretches C–H"}, {"frequency_cm-1": 3139, "symmetry": "Au", "relative_intensity": 5, "raman_active": false, "kinetic_energy": "H 92%", "motion": "stretches C–H"}, {"frequency_cm-1": 3170, "symmetry": "Ag", "relative_intensity": null, "raman_active": true, "kinetic_energy": "H 92%", "motion": "stretches C–H"}, {"frequency_cm-1": 3170, "symmetry": "Au", "relative_intensity": 2, "raman_active": false, "kinetic_energy": "H 92%", "motion": "stretches C–H"}, {"frequency_cm-1": 3179, "symmetry": "Au", "relative_intensity": 7, "raman_active": false, "kinetic_energy": "H 91%", "motion": "stretches C–H"}, {"frequency_cm-1": 3179, "symmetry": "Ag", "relative_intensity": null, "raman_active": true, "kinetic_energy": "H 91%", "motion": "stretches C–H"}, {"frequency_cm-1": 3209, "symmetry": "Ag", "relative_intensity": null, "raman_active": true, "kinetic_energy": "H 92%", "motion": "stretches C–H"}, {"frequency_cm-1": 3210, "symmetry": "Au", "relative_intensity": 2, "raman_active": false, "kinetic_energy": "H 92%", "motion": "stretches C–H"}]}, "ground_state": {"method": "r²SCAN+rVV10", "program": "dft", "energy_above_hull_meV_per_atom": 337, "magnetic_order": "none"}, "notes_on_the_results": {"notes": ["The Born charges, as means over directions and each element's atoms, are 2.25 for Hg, 0.09 for C, −0.43 for N, 0.15 for H and −0.96 for Br. A line's dipole needn't follow from the mean Born charges, since their principal values run from 1.14 to 3.14 for Hg, from −0.52 to 1.88 for C, from −1.03 to 0.01 for N and from −1.35 to −0.71 for Br.", "The remaining notes are on the crystal's structure and ground state.", "Its volume ends 6% smaller and its cell's c ends 6% shorter than in the measured structure from which it began. The calculation leaves out thermal and zero-point expansion."]}, "run_times": {"this_property": ["r²SCAN+rVV10 finite-difference Γ-point phonons with their ground state, 2 runs (29 atoms): 23 min (72 k-points) and 56 min (294 k-points) on 16 vCPUs (Intel Xeon).", "r²SCAN DFPT permittivity and Born charges with their ground state (29 atoms, 72 k-points, further k-points of its own for the field's response): 81 s on 16 vCPUs (Intel Xeon).", "Together these used 21 vCPU-hours."]}}